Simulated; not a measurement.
{"formula": "Ca4GeN4", "space_group": "P2_1/c", "property": "point defect", "of": {"defect": "interstitial N"}, "method": {"name": "r²SCAN supercell at one k-point, searched from several starting structures in PBEsol, relaxed in VASP, given its energies by single points in our DFT code, corrected for its size, and set against HSE06's band edges", "program": "VASP 6.6.1 for the supercells' structures, with our DFT code for their energies, our DFT code for the band edges and the permittivity, and pydefect 0.10.1 for the correction", "known_error": "This sort of defect wasn't checked systematically, but donors' levels deeper than 0.1 eV were 0.4 eV from measured ones on average, and anion vacancies' 0.6 eV; formation energies were 0.5 eV off for Schottky and Frenkel pairs, nearly all in halides, and a like calculation of neutral oxygen vacancies was 0.8 eV off. All those tests but the oxygen vacancies' had VASP's energies for the supercells, and not our DFT code's. The cells weren't relaxed again in our DFT code, which would usually change the energies only slightly. A capture's relaxation and emission peak are more sensitive to that."}, "notes": ["Charges from +3 to −3 were calculated, in a supercell of 72 atoms whose images lie 11.0 Å apart. There, at one mean-value k-point, away from Γ, VASP relaxed 24 defect structures with PBEsol, and then, with r²SCAN, the best at each charge that the defect held. A relaxation stops, often at its first step in the second functional, once it is predicted to gain under 4 meV more in the first or 8 meV in the second, and that gain is counted. One that runs out of steps may have up to 50 meV left. The size correction (after Kumagai and Oba) uses a static permittivity of 13.9 to 17.0 by axis.", "The remaining notes are on the crystal's structure and ground state.", "The gap in r²SCAN is typically 20 to 30% too narrow, by our tests."], "caution": "Some of these results are doubtful; see the notes after them.", "values": {"host_band_gap_eV": 2.46, "stable_charges": [3, 2, 1, 0, -1], "further_charges_may_be_stable": true, "transition_levels": [{"charges": "+3/+2", "above_valence_band_eV": 0.03, "below_conduction_band_eV": 2.43}, {"charges": "+2/+1", "above_valence_band_eV": 0.51, "below_conduction_band_eV": 1.95}, {"charges": "+1/0", "above_valence_band_eV": 1.32, "below_conduction_band_eV": 1.13}, {"charges": "0/-1", "above_valence_band_eV": 1.69, "below_conduction_band_eV": 0.77}], "formation_energy_with_fermi_level_at_valence_band_top_eV": {"+3": -0.13, "+2": -0.11, "+1": 0.41, "0": 1.73, "-1": 3.41, "-2": 6.35, "-3": 8.92}, "formation_energy_with_fermi_level_in_mid_gap_eV": 1.63, "growth_for_these_energies": {"favours_the_defect": "most", "chemical_potentials_from_elements_at_0_K_eV": {"N": -1.03}, "in_equilibrium_with": ["N₂ gas at 1000 K and 1 bar"]}, "opposite_growth": {"chemical_potentials_from_elements_at_0_K_eV": {"N": -1.29}, "in_equilibrium_with": ["solid Ca₇GeN₆ from the Materials Project", "solid Ca₇Ge₃N₂ from Alexandria"], "adds_to_formation_energy_eV": 0.26}, "unpaired_electrons": {"+3": 0, "+2": 1, "+1": 2, "0": 1, "-1": 0}, "capture_of_a_carrier": {"charge_before": 0, "captures": "hole", "zero_phonon_line_eV": 1.32, "relaxation_energy_eV": null, "mean_phonon_energy_meV": null, "huang_rhys_factor": null, "classical_barrier_to_nonradiative_capture_eV": null, "emission_peak_if_radiative_eV": null, "emission_width_at_300_K_eV": null}}, "structure": {"cell": {"a": 9.232, "b": 6.027, "c": 11.107, "beta": 116.35}, "sites": [["Ca", "4e", 0.0476, 0.0766, 0.3793], ["Ca", "4e", 0.155, 0.0837, 0.1547], ["Ca", "4e", 0.3533, 0.656, 0.2303], ["Ca", "4e", 0.4222, 0.2443, 0.4557], ["Ge", "4e", 0.2304, 0.6405, 0.4473], ["N", "4e", 0.0884, 0.7466, 0.5144], ["N", "4e", 0.1643, 0.0846, 0.8135], ["N", "4e", 0.3024, 0.612, 0.8839], ["N", "4e", 0.4036, 0.5188, 0.6096]], "relaxed_in": "r²SCAN", "starting_structure": "a measured one from the Crystallography Open Database"}, "ground_state": {"method": "r²SCAN", "program": "our DFT code", "energy_above_hull_meV_per_atom": 0, "magnetic_order": "none"}, "notes_on_the_results": {"notes": ["Aligned by the mean electrostatic potential, HSE06's valence-band top lies 0.52 eV below r²SCAN's, and its conduction-band bottom 0.10 eV above r²SCAN's, whose gap is 1.84 eV with the supercell's settings. Unless it is said below, a deep level stays put while those edges move, so its depth changes by that edge's shift.", "The formation energies and levels are from single points in our DFT code with r²SCAN, at the same k-point, on the structures that VASP relaxed: the perfect cell's and the defect's at charges of +3, +2, +1, 0, −1, −2 and −3. The elements' energies are our DFT code's too, as the chemical potentials are. The structures, the spins, the orbitals that decide which states count and the relaxation that follows a capture are VASP's. So are r²SCAN's own gap and band edges above, and the energy by which the perfect crystal traps a carrier, which therefore compares only roughly with the energies here.", "At a charge of −1, it has 1 N at 1.52 Å. At a charge of 0, with one unpaired electron and 82% of the atoms' spin on two N, it has 1 N at 1.38 Å. At a charge of +1, with two unpaired electrons and 79% of the atoms' spin on two N, it has 1 N at 1.31 Å. At a charge of +2, with one unpaired electron and 78% of the atoms' spin on two N, it has 1 N at 1.23 Å. At a charge of +3, it has 2 N at 1.34 Å, and one N atom has moved 0.8 Å towards it.", "At a charge of −3 it or the atoms near it can rearrange, but the best such structure that was found misses being stable by 0.60 eV where it comes nearest: it has 5 Ca at 2.19 to 2.56 Å.", "From its element at 0 K, whatever else that would form, it costs 1.03 eV less.", "At a charge of 0 the defect can capture a hole from the valence-band top, which frees 1.32 eV. The energy that the atoms then give to phonons is uncertain, since before they move the captured carrier may lie partly in a band, so it isn't given, and nor is what follows from it. Any error in HSE06's gap passes into these energies. The hole is taken from its band's edge, though by this method it first traps itself in this crystal, by 0.27 eV, which would lower the zero-phonon line by as much.", "That near the valence-band top, and at so high a charge, (+3/+2) may not lie in the gap at all, given the error of the correction for the cell's size. The search stops at a charge of +3, though the defect has more electrons to lose. So a level may be missing, and the formation energy too high where the Fermi level is low.", "N₂ is taken as no richer than at 1000 K and 1 bar, and all else is at 0 K. With the Fermi level less than 0.05 eV above the valence-band top its energy is below zero, so it would form until it had pushed the Fermi level back.", "The level (+3/+2) lies inside r²SCAN's own valence band, and would leave the gap if it moved with that edge to HSE06's. The level (+2/+1) lies inside r²SCAN's own valence band, and would leave the gap if it moved with that edge to HSE06's. By this method, the last hole at a charge of +3 is bound hardly more deeply, if at all, than one that traps itself in the perfect crystal, which gains 0.27 eV with its self-interaction avoided. So it may belong or pass to the host, and that charge may not be stable. Each charge's spin was chosen at a k-point that splits degenerate levels, and in PBEsol unless another came close there, so a higher one may be the true one. Only its likeliest places were calculated, so a lower one may have been missed. Only the nearest neighbours are listed, so longer bonds may be left out. HSE06 often makes so wide a gap too narrow, by a few tenths of an eV or, in the widest, by over 2 eV, so levels may lie further from one edge or both than is given, and one just inside the true gap may be missed. The edges' error also passes into the formation energies of charged states, and of those with a shallow or localised carrier."]}, "run_times": {"this_property": ["Our DFT code, r²SCAN single point (36 atoms, 16 k-points): 25 s on 4 vCPUs (Intel Xeon 6975P-C).", "Our DFT code, HSE06 single point (36 atoms, 16 k-points): 2.5 min on 32 vCPUs (Intel Xeon).", "Our DFT code, r²SCAN single point with band energies (36 atoms, 50 k-points, bands at 4 k-points): 47 s on 4 vCPUs (Intel Xeon 6975P-C).", "Our DFT code, r²SCAN DFPT Γ-point phonons, permittivity and Born charges with their ground state (36 atoms, 36 k-points, further k-points of its own for the field's response): 10 s on one H100 GPU.", "pydefect, finite-size charge corrections, 30 runs: 2 to 3 s each on 4 vCPUs (AMD EPYC), summing to 76 s.", "Our DFT code, r²SCAN single point, 8 runs (1 k-point): from 17 s (72 atoms) to 1.9 min (73 atoms, spin-polarised, charged cell) on 4 vCPUs (Intel Xeon), summing to 9.7 min.", "Its runs, timed or not, include those on the perfect crystal, and any on an element, but not those behind its hull of competing phases."]}}